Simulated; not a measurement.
{"material": "amorphous Zr₇₅Ni₂₅", "nominal_atomic_percent": {"Ni": 25.0, "Zr": 75.0}, "how_its_cells_were_made": "The learned potential PET-MAD-S 1.6 cooled 6 melts of about 100 atoms (starting temperature 1800 to 2100 K) at 14 to 16 K/ps, with its pressure corrected to DFT's, to 45% of their starting temperature, and then to 300 K in a few ps. VASP, in r²SCAN at one k-point, without spin, then relaxed each glass's atoms and volume at 0 K. So fast a quench leaves more disorder than a real glass has, and the composition may really crystallise or unmix.", "cell": "Number 3 of 6. One cell's values scatter about the glass's.", "atoms_in_the_cell": {"Ni": 25, "Zr": 75}, "structure": {"method": "A learned potential's quench, relaxed in r²SCAN by VASP.", "cubic_cell_side_angstrom": 12.583, "positions_angstrom": {"Ni": [[4.8, 11.98, 3.96], [0.71, 7.61, 5.72], [11.87, 5.73, 7.34], [10.12, 5.52, 1.53], [2.78, 11.41, 5.25], [7.18, 3.61, 7.97], [10.37, 12.27, 7.89], [1.81, 3.58, 3.44], [3.72, 4.13, 7.93], [0.76, 1.69, 9.04], [3.74, 12.58, 1.73], [9.95, 7.31, 8.13], [7.99, 6.1, 4.87], [9.77, 11.96, 1.46], [6.68, 10.35, 8.82], [4.74, 0.7, 9.51], [9.11, 3.28, 9.4], [4.31, 1.22, 5.39], [4.58, 3.42, 12.25], [10.07, 0.02, 5.35], [1.35, 10.15, 11.25], [10.92, 7.89, 0.84], [10.43, 9.68, 8.28], [1.4, 5.24, 1.68], [6.83, 2.61, 0.63]], "Zr": [[0.07, 3.14, 11.18], [9.52, 3.58, 12.13], [9.61, 11.23, 10.4], [1.86, 2.95, 6.78], [7.24, 0.35, 9.09], [10.61, 1.26, 9.93], [4.18, 4.31, 2.05], [12.18, 5.86, 12.26], [5.72, 5.6, 6.79], [2.24, 1.09, 4.03], [8.9, 7.52, 2.89], [2.45, 6.27, 7.08], [12.11, 6.62, 2.88], [8.93, 1.79, 6.82], [6.55, 10.96, 11.31], [5.74, 6.46, 3.64], [5.32, 2.17, 7.36], [6.17, 5.45, 12.54], [11.84, 10.88, 12.53], [4.01, 8.32, 5.6], [7.77, 4.48, 2.09], [4.88, 0.85, 12.15], [6.53, 11.69, 1.86], [1.18, 8.35, 0.88], [5.5, 8.1, 11.14], [7.37, 5.99, 9.43], [1.77, 0.23, 11.25], [0.28, 4.88, 5.16], [3.71, 10.34, 12.55], [8.96, 1.61, 2.82], [2.32, 7.95, 10.46], [8.32, 0.7, 12.3], [8.91, 9.79, 0.46], [9.96, 4.57, 4.21], [3.91, 3.93, 4.95], [8.88, 6.77, 12.23], [11.38, 8.51, 10.96], [9.1, 5.02, 7.05], [4.51, 5.53, 9.87], [9.06, 10.87, 3.66], [11.84, 3.56, 2.01], [2.55, 6.5, 3.73], [11.39, 9.49, 2.71], [7.76, 7.9, 6.69], [7.0, 0.22, 4.99], [1.29, 9.52, 4.19], [6.6, 9.55, 4.4], [12.5, 8.01, 8.24], [8.38, 8.68, 9.73], [4.04, 9.75, 2.97], [0.0, 11.24, 9.21], [11.59, 3.15, 7.79], [6.64, 3.02, 10.48], [11.51, 1.12, 0.43], [5.15, 8.29, 8.31], [5.42, 1.75, 2.75], [11.88, 12.35, 3.25], [6.46, 8.49, 1.39], [11.62, 2.18, 4.74], [10.51, 5.48, 9.77], [2.57, 5.11, 12.06], [7.02, 3.5, 4.87], [2.04, 10.02, 7.25], [1.56, 11.48, 1.66], [2.73, 0.35, 7.77], [0.18, 0.26, 6.49], [3.16, 2.66, 10.04], [3.87, 7.24, 0.99], [2.1, 2.15, 1.03], [8.43, 10.89, 6.99], [11.46, 10.38, 6.06], [3.85, 10.88, 9.69], [5.08, 11.16, 6.74], [1.16, 5.2, 9.46], [10.71, 7.48, 5.53]]}}, "density": {"method": "The volume that VASP's r²SCAN gave after the learned potential's quench.", "known_error": "Against 31 measured amorphous metals it was 3% high on average, and its root-mean-square error in a change was 9%.", "g_per_cm3": 6.92}, "resistivity": {"method": "Calculated by the Kubo–Greenwood formula, in r²SCAN without spin, by our plane-wave PAW DFT code, at 500 eV on a shifted 3×3×3 mesh. The formula's delta function is broadened to a half-width of 0.1 eV at 1/e of its height. The conductivity is averaged over the axes. The structure is VASP's relaxed one, with no thermal motion, so the temperature enters only by the Fermi function. Spin–orbit coupling, localisation beyond the cell, and a real sample's impurities, voids and surfaces are left out.", "known_error": "It narrowly missed our bar on 93 measured amorphous metals with under 40% of Mn, Fe and Co. It was about 10% low on average, and the root-mean-square error of the logarithm was 26% (32% among films), against 53% for one constant. By a split made afterwards, the 71 that are based on transition metals give 21% against 28%, with 83% of clearly different pairs in the right order, where our bar is 85%. All ten that measure over 300 µΩ cm came out at 0.4 to 0.7 of that. Only one of the 93 held nitrogen, and none was a boride or phosphide of an early transition metal.", "at_300_k_microohm_cm": 154.0, "at_other_broadenings_microohm_cm": {"0.05 eV": 155.0, "0.2 eV": 154.0, "0.4 eV": 147.0}, "notes_on_the_results": {"cautions": ["Among the checked alloys that were calculated at 100 to 200 µΩ cm, one constant did as well as this method (22%), so a small difference from another such alloy may not be real."]}}, "density_of_states": {"method": "Our sums over the same levels, in r²SCAN without spin, by our plane-wave PAW DFT code, each broadened by exp(−x²/s²) with s = 0.15 eV, and counting both spins.", "known_error": "It wasn't checked against measurements. A measured Sommerfeld coefficient is larger than the bare one, by the electrons' coupling to vibrations and spins.", "at_the_fermi_level_per_ev_and_atom": 1.0}, "run_times": ["r²SCAN ground state and Kubo–Greenwood sums in our DFT code (100 atoms): 432 s on 16 vCPUs (AMD EPYC)."]}